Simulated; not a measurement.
{"formula": "Sc3Co2Sn4", "space_group": "C2/m", "property": "magnetic moments under pressure", "method": {"name": "r²SCAN, from cells of slightly less and more volume with the shape and atoms relaxed, at 0 K", "program": "dft", "known_error": "In our tests of r²SCAN on three strongly magnetic metals, the net moment's fall with pressure was within 12% of the measured one in two of them, but three times too small in YFe₂, and in 29 crystals whose d ln m/d ln V was 1 or more, another meta-GGA found no magnetic order in half, and typically differed by a factor of two in the rest."}, "notes": ["The values leave out spin–orbit coupling.", "The remaining notes are on the crystal's structure and ground state.", "r²SCAN puts the magnetic metals Cr, Fe and Co too low in energy beside many of their compounds, so one that has been made can seem unstable, most of all where that element is among its competing phases.", "r²SCAN can give a metal moments that are too large, or that the real one lacks, and can choose the wrong order."], "caution": "The crystal's structure or ground state is in some doubt; see the notes after the results.", "structure": {"cell": {"a": 10.803, "b": 4.341, "c": 8.307, "beta": 109.35}, "sites": [["Sc", "2a", 0, 0, 0], ["Sc", "4i", 0.3582, 0, 0.3234], ["Co", "4i", 0.3038, 0, 0.6197], ["Sn", "4i", 0.0769, 0, 0.382], ["Sn", "4i", 0.3028, 0, 0.9246]], "relaxed_in": "r²SCAN", "starting_structure": "a calculated one from the Alexandria database"}, "values": {"log_moment_slope_with_log_volume": 1.38, "hydrostatic_bulk_modulus_GPa": 80.1}, "ground_state": {"method": "r²SCAN", "program": "dft", "energy_above_hull_meV_per_atom": 58, "magnetic_order": "antiferromagnetic"}, "notes_on_the_results": {"notes": ["With 2% less and more volume (steps of 0.02 in ln V), and the shape and atoms relaxed, in the same magnetic order, the pressure changes by +1.67 and −1.53 GPa, which is a bulk modulus of 80.1 GPa. Each 1% of volume changes a by 0.44%, b by 0.20% and c by 0.30%, and the angles too.", "The integral of the spin density's size, which is 0.41 μB per atom, changes by −2.85% when squeezed and by +2.68% when stretched, so d ln m/d ln V is 1.38.", "The remaining notes are on the crystal's structure and ground state.", "In its magnetic order, a distortion shifts atoms by up to 0.01 Å, which is averaged out in the structure that is given."]}, "run_times": {"this_property": ["r²SCAN relaxation in a fixed cell, 11 runs (18 atoms, 270 k-points, spin-polarised): from 74 s (1 step) to 6.6 min (4 steps) on 16 vCPUs, summing to 30 min."]}}